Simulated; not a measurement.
{"title": "On LiF(100), SOCl₂ hands one Cl to one Li atom, and leaves with one of the surface's halogen atoms", "sort": "barrier of a ligand exchange", "process": "A model of a step in thermal atomic layer etching. Materials and reagents are varied systematically, so this pair needn't be a known or workable etch.", "equation": "F* + SOCl₂ → Cl* + SOFCl", "notation": "A star marks what is bound to the surface. Each gas is the one written molecule, though some would condense or form dimers, as those of Al and Ga do strongly.", "surface": "LiF(100). The reacting atom is one of the top Li atoms, chosen for its low coordination. It starts with 5 F as neighbours, of which no F is terminal. Only paths that hand the ligand to that atom were searched.", "series": [{"series": "On fluorides and fluorinated surfaces, SOCl₂ hands one Cl to a metal atom, and leaves with one of the surface's halogen atoms", "what_changes": "the surface", "here": "LiF(100)"}, {"series": "On LiF(100), a reagent hands one Cl to one Li atom, and leaves with one of the surface's halogen atoms", "what_changes": "the reagent", "here": "SOCl₂"}], "method": {"slab": "The slab was cut from the crystal, at r²SCAN+rVV10's lattice, as a stoichiometric and nonpolar one whose ending the learned potential PET-MAD chose. Both its sides were relaxed in r²SCAN+rVV10 before its lowest atoms were held. For this record DFT relaxed all but the 60 held atoms of the slab's 150 (Li₇₅F₇₅), in a periodic cell of 11.58 by 11.58 Å at 118° (1.18 nm²) that is 25 Å high.", "dft": "Plane-wave PAW DFT, with a cutoff of 570 eV (around which the plane waves fade out), the Γ point alone, Gaussian smearing of 0.02 eV and a dipole correction. Each gas is one molecule in a box, at the same cutoff. Structures were converged on r²SCAN+rVV10's own forces, to 0.03 eV/Å unless a doubt says otherwise, by our optimiser, in which a learned potential only chooses the next point. Each energy is then a single point with a search for lower electronic states, magnetic ones included. The values in HSE06-D3(BJ), rev-vdW-DF2, RPBE and ωB97M-V are such single points on r²SCAN+rVV10's structures, and not those methods' own minima or saddles. RPBE has no dispersion term, so can put a state that dispersion binds, as it does a large adsorbed molecule, far too high.", "search": "Paths were searched with the potential PET-MAD (PET-MAD-S 1.6, learned from r²SCAN without spin), with D3(BJ) added. From 32 choices of reacting atoms it relaxed 194 poses with the bonds half made, tried to climb from 36 of them to saddles, and drove the bonds from 20 other starts, and found 20 paths, repeats included. The choices were of these sorts: S goes to a bridging F of the same Li atom; S goes to a bridging F that isn't bonded to that Li atom. 4 of the lowest paths were then tried in DFT. The record gives one that runs downhill from the gas if there is one, and otherwise the lowest, preferring those without side reactions. Each saddle has a negative curvature in DFT, and was followed down on both sides. A lower path, or another reaction altogether, may exist. Any barrier between the gas and the path's start wasn't searched for in DFT. Where a path's products lie above its saddle, it was ranked mostly by their energy in the potential. The potential also searched for deeper bound states, from about 30 starts in which the ligand had already passed. By the potential, none was deep enough for its rise to the products to exceed the path's largest.", "zero_point_terms": "They are harmonic, from the vibrations of 14 atoms at and around the reacting bonds, with all the others held.", "warnings": "The optimiser's points go through the program's interface for dynamics, which can warn of a trajectory's energy whenever the search jumps to an unrelated structure. A real change of electronic state at a given structure shows against its single point, and is then listed as a doubt."}, "known_errors": ["This sort missed our check against the temperatures at which chlorosilanes begin to exchange Cl for F on fluoride powders, which tests only an order. Over 14 cases, the path's highest point over the free reagent in r²SCAN+rVV10 put 16 of 22 like pairs (73%) in the measured order, where the mark was 75% and chance gives 50%. No other reagent or sort of surface was tested. Si(CH₃)₄, which doesn't react, lay above SiCl₄ on 5 of the 5 fluorides that have both values, where the mark was 5 of 6. No single step's measured barrier was found.", "A search with twice the effort and another seed led DFT to a highest saddle or a product over 0.1 eV lower in 8 of 28 repeated cases (by up to 1.19 eV), and to another sort of outcome in 3. On bare oxides alone, it found a lower one in 4 of 7. A finer k-mesh changed 14 cases' energies by 0.003 eV on average (0.4% of their mean size), and by at most 0.01.", "Molecules and crystals passed our check of the changes between like cases, against measured or tabulated enthalpies, which include the vibrations that these energies lack. r²SCAN+rVV10's mean errors, with their shares of the enthalpies' mean size, were 0.17 eV (5%) for 19 sublimations of halides, 0.10 eV (9%) for 13 gaseous dimers and adducts, 0.31 eV (33%) for 9 gas reactions that each exchange two to four F for Cl (half of it from InF₃ alone) and 0.33 eV (35%) for 4 reactions that form gaseous acetylacetonates. In the first two groups its values mostly lie above the enthalpies. On r²SCAN+rVV10's structures the four shares were 4, 8, 50 and 52% in HSE06-D3(BJ); 11, 10, 39 and 46% in rev-vdW-DF2; 43, 42, 41 and 53% in RPBE; 4, 5, 35 and 24% in ωB97M-V.", "Energies are electronic ones, extrapolated to no smearing, with no zero-point, thermal or entropy terms and no spin–orbit coupling. They hold for this slab and coverage, and the slab's size wasn't varied for this case."], "doubts": ["Some of these results are doubtful; see the notes after them."], "reacting_bonds": {"site_and_mechanism": "S goes to a bridging F of the same Li atom", "bonds_to_form": ["Cl154–Li52", "S151–F122"], "bonds_to_break": ["S151–Cl154"], "bonds_free_to_break_or_stay": ["F122–Li52"]}, "outcome": "Two saddles were found on the path.", "values": [{"quantity": "barrier", "definition": "The energy of saddle 2 less that of the path's start. It's the path's largest rise from a minimum to a later saddle. Each method takes its own largest such value, among the sound states that it calculated, so in HSE06-D3(BJ) and ωB97M-V it's from the path's start to saddle 1.", "eV": {"r²SCAN+rVV10": 1.16, "HSE06-D3(BJ)": 1.19, "rev-vdW-DF2": 1.13, "RPBE": 1.1, "ωB97M-V": 1.34}, "agreement": "The slab's 4 methods with dispersion span 0.21 eV, or 18% of r²SCAN+rVV10's value.", "zero_point_term_to_add_eV": {"r²SCAN+rVV10": 0.02}}, {"quantity": "saddle's energy from the gas", "definition": "The energy of saddle 2 less that of the reactants apart. It's negative where the saddle lies below the gas's level. Each method takes its own largest such value, among the sound states that it calculated, so in HSE06-D3(BJ) and ωB97M-V it's from the reactants apart to saddle 1.", "eV": {"r²SCAN+rVV10": 0.72, "HSE06-D3(BJ)": 0.62, "rev-vdW-DF2": 0.81, "RPBE": 1.31, "ωB97M-V": 0.93}, "agreement": "The slab's 4 methods with dispersion agree on the sign, and span 0.31 eV, or 43% of r²SCAN+rVV10's value. RPBE, without dispersion, has the same sign as r²SCAN+rVV10.", "zero_point_term_to_add_eV": {"r²SCAN+rVV10": 0.04}}, {"quantity": "reverse barrier", "definition": "The energy of saddle 2 less that of the path's end. It's the largest such rise on the way back from the path's end. Each method takes its own largest such value, among the sound states that it calculated, so in HSE06-D3(BJ) and ωB97M-V it's from the path's end to saddle 1.", "eV": {"r²SCAN+rVV10": 0.94, "HSE06-D3(BJ)": 1.05, "rev-vdW-DF2": 0.77, "RPBE": 0.71, "ωB97M-V": 1.27}, "agreement": "The slab's 4 methods with dispersion span 0.50 eV, or 53% of r²SCAN+rVV10's value.", "zero_point_term_to_add_eV": {"r²SCAN+rVV10": 0.0}}, {"quantity": "largest rise", "definition": "Each method's own largest rise from one state to a later one, between the reactants and the products, among the states that it calculated. In r²SCAN+rVV10 it's from the path's start to saddle 2.", "eV": {"r²SCAN+rVV10": 1.16, "HSE06-D3(BJ)": 1.19, "rev-vdW-DF2": 1.13, "RPBE": 1.31, "ωB97M-V": 1.34}, "agreement": "The slab's 4 methods with dispersion span 0.21 eV, or 18% of r²SCAN+rVV10's value.", "zero_point_term_to_add_eV": {"r²SCAN+rVV10": 0.02}}, {"quantity": "adsorption energy", "definition": "The energy of the path's start less that of the reactants apart. It's negative where the gas binds, before it reacts. Only places near the reacting sites were searched.", "eV": {"r²SCAN+rVV10": -0.44, "HSE06-D3(BJ)": -0.57, "rev-vdW-DF2": -0.32, "RPBE": 0.21, "ωB97M-V": -0.41}, "agreement": "The slab's 4 methods with dispersion agree on the sign, and span 0.25 eV, or 57% of r²SCAN+rVV10's value. RPBE, without dispersion, has the opposite sign to r²SCAN+rVV10.", "zero_point_term_to_add_eV": {"r²SCAN+rVV10": 0.02}}, {"quantity": "reaction energy", "definition": "The energy of the products apart less that of the reactants apart. It's negative where the step releases energy. The surface after was relaxed from this path's end, and may not be in its lowest form.", "eV": {"r²SCAN+rVV10": 0.24, "HSE06-D3(BJ)": 0.08, "rev-vdW-DF2": 0.38, "RPBE": 0.46, "ωB97M-V": 0.1}, "agreement": "The slab's 4 methods with dispersion agree on the sign, and span 0.30 eV, or 125% of r²SCAN+rVV10's value. RPBE, without dispersion, has the same sign as r²SCAN+rVV10.", "zero_point_term_to_add_eV": {"r²SCAN+rVV10": 0.01}}, {"quantity": "reaction energy before anything leaves", "definition": "The energy of the path's end less that of the reactants apart.", "eV": {"r²SCAN+rVV10": -0.23, "HSE06-D3(BJ)": -0.43, "rev-vdW-DF2": 0.04, "RPBE": 0.6, "ωB97M-V": -0.34}, "agreement": "The slab's 4 methods with dispersion disagree on the sign, and span 0.47 eV, at least twice the size of r²SCAN+rVV10's value. RPBE, without dispersion, has the opposite sign to r²SCAN+rVV10.", "zero_point_term_to_add_eV": {"r²SCAN+rVV10": 0.04}}, {"quantity": "desorption energy of what leaves", "definition": "The energy of the products apart less that of the path's end. It includes the surface's relaxation afterwards, and no barrier to it was searched for.", "eV": {"r²SCAN+rVV10": 0.47, "HSE06-D3(BJ)": 0.5, "rev-vdW-DF2": 0.34, "RPBE": -0.14, "ωB97M-V": 0.44}, "agreement": "The slab's 4 methods with dispersion agree on the sign, and span 0.16 eV, or 34% of r²SCAN+rVV10's value. RPBE, without dispersion, has the opposite sign to r²SCAN+rVV10.", "zero_point_term_to_add_eV": {"r²SCAN+rVV10": -0.03}}], "rate_constants": {"about": "log₁₀ of rates in s⁻¹ over one saddle at one site, by harmonic transition-state theory. Each takes its method's energies, and r²SCAN+rVV10's quantum vibrations of the atoms that the zero-point terms cover, with those under 50 cm⁻¹ raised to that. The spread is that of the methods with dispersion. It isn't the whole error, since tunnelling, other paths, anharmonic motion and the other atoms' entropy are left out. None is given where a barrier is too low for the theory, or from a molecule that the method binds by under 3kT. They haven't been checked against measurements, and aren't rates of growth or etching.", "tables": [{"of": "From the gas over saddle 2. It's for a free site and an ideal gas at 1 Torr, and holds while adsorbed molecules mostly desorb again. None is given where they would mostly fill the site. In HSE06-D3(BJ) and ωB97M-V another of the path's rises is larger, so there the step can be slower than this.", "rates": [{"celsius": 150, "log10_per_second": {"r²SCAN+rVV10": -9.0, "HSE06-D3(BJ)": -7.2, "rev-vdW-DF2": -10.1, "RPBE": -16.0, "ωB97M-V": -10.0}, "spread_in_decades": 2.9}, {"celsius": 250, "log10_per_second": {"r²SCAN+rVV10": -7.2, "HSE06-D3(BJ)": -5.7, "rev-vdW-DF2": -8.1, "RPBE": -12.9, "ωB97M-V": -8.0}, "spread_in_decades": 2.4}, {"celsius": 350, "log10_per_second": {"r²SCAN+rVV10": -5.9, "HSE06-D3(BJ)": -4.7, "rev-vdW-DF2": -6.7, "RPBE": -10.7, "ωB97M-V": -6.6}, "spread_in_decades": 2.0}]}, {"of": "From the path's start over saddle 2. The molecule can desorb instead, so this doesn't rank gases by how readily they react. In HSE06-D3(BJ) and ωB97M-V another of the path's rises is larger, so there the step can be slower than this.", "rates": [{"celsius": 150, "log10_per_second": {"r²SCAN+rVV10": -1.9, "HSE06-D3(BJ)": -1.6, "rev-vdW-DF2": -1.5, "RPBE": null, "ωB97M-V": -2.6}, "spread_in_decades": 1.1}, {"celsius": 250, "log10_per_second": {"r²SCAN+rVV10": 0.8, "HSE06-D3(BJ)": 1.0, "rev-vdW-DF2": 1.1, "RPBE": null, "ωB97M-V": 0.2}, "spread_in_decades": 0.9}, {"celsius": 350, "log10_per_second": {"r²SCAN+rVV10": 2.6, "HSE06-D3(BJ)": 2.8, "rev-vdW-DF2": 2.8, "RPBE": null, "ωB97M-V": 2.1}, "spread_in_decades": 0.7}]}, {"of": "Backwards from the path's end over saddle 2. The molecule can desorb instead, so this doesn't rank gases by how readily they react. In HSE06-D3(BJ) and ωB97M-V another of the path's rises is larger, so there the step can be slower than this.", "rates": [{"celsius": 150, "log10_per_second": {"r²SCAN+rVV10": 0.8, "HSE06-D3(BJ)": 0.2, "rev-vdW-DF2": 2.9, "RPBE": null, "ωB97M-V": -1.5}, "spread_in_decades": 4.4}, {"celsius": 250, "log10_per_second": {"r²SCAN+rVV10": 3.0, "HSE06-D3(BJ)": 2.5, "rev-vdW-DF2": 4.6, "RPBE": null, "ωB97M-V": 1.1}, "spread_in_decades": 3.5}, {"celsius": 350, "log10_per_second": {"r²SCAN+rVV10": 4.4, "HSE06-D3(BJ)": 4.0, "rev-vdW-DF2": 5.8, "RPBE": null, "ωB97M-V": 2.9}, "spread_in_decades": 2.9}]}]}, "notes": ["Where two minima follow each other on the path, the saddle between them wasn't located. They can differ in conformation or in bonding."], "states": {"about": "All of these are r²SCAN+rVV10's, unless a key names another method. An atom's number is its place in the cell, and a bonded neighbour is any atom within about 1.3 times the sum of the covalent radii, which at a saddle can be a mere contact. Energies count from the surface before the step, with any arriving gas far away. An imaginary wavenumber is from DFT's curvature along a direction that the optimiser's model gave, so its size is a lower limit. Stiff vibrations are the harmonic ones above 1300 cm⁻¹, of the atoms around the reacting bonds alone. A slab's gap and edges are those of the whole thin slab at its k-points, surface states and underside included, so they aren't the material's own. Where a molecule has no bound empty level, its LUMO is a state of its box. The dipole is the whole cell's, and is positive where its positive end is on top.", "in_order": [{"state": "the surface before the step", "is": "a minimum", "lengths_Å": {"F122–Li52": 1.99}, "bonded_neighbours_Å": {"Li52": "F110 1.95, F129 1.99, F124 1.99, F122 1.99, F123 1.99", "F122": "Li75 1.98, Li58 1.99, Li52 1.99, Li74 1.99, Li50 2.00"}, "bader_charges_e": {"Li52": 0.92, "F122": -0.91}, "gap_eV": {"r²SCAN+rVV10": 7.77, "HSE06-D3(BJ)": 8.75}, "band_edges_from_the_vacuum_eV": {"r²SCAN+rVV10": {"highest_filled": -8.18, "lowest_empty": -0.41}, "HSE06-D3(BJ)": {"highest_filled": -9.27, "lowest_empty": -0.53}}, "dipole_e_Å": -0.02}, {"state": "the arriving gas", "is": "a molecule of SOCl₂", "lengths_Å": {"S151–Cl154": 2.09}, "bonded_neighbours_Å": {"S151": "O152 1.44, Cl153 2.09, Cl154 2.09", "Cl154": "S151 2.09"}, "bader_charges_e": {"S151": 1.76, "Cl154": -0.27}, "homo_lumo_gap_eV": {"r²SCAN+rVV10": 4.44, "HSE06-D3(BJ)": 5.38}}, {"state": "the path's start", "is": "a minimum", "energy_eV": -0.44, "lengths_Å": {"Cl154–Li52": 3.14, "S151–F122": 2.65, "S151–Cl154": 2.1, "F122–Li52": 2.0}, "bonded_neighbours_Å": {"Li52": "F110 1.96, F123 1.97, F129 1.98, F124 2.00, F122 2.00", "F122": "Li52 2.00, Li50 2.00, Li74 2.02, Li58 2.02, Li75 2.04", "S151": "O152 1.44, Cl153 2.09, Cl154 2.10, Li74 2.87", "Cl154": "S151 2.10"}, "bader_charges_e": {"Li52": 0.92, "F122": -0.89, "S151": 1.77, "Cl154": -0.28, "sum over the atoms from the gas": -0.04}, "gap_eV": {"r²SCAN+rVV10": 4.46, "HSE06-D3(BJ)": 5.45}, "dipole_e_Å": -0.14, "other_bonds_since_the_reactants": "Li74–S151 and Li75–O152 formed"}, {"state": "intermediate 1", "is": "a minimum", "energy_eV": -0.43, "lengths_Å": {"Cl154–Li52": 3.83, "S151–F122": 2.71, "S151–Cl154": 2.1, "F122–Li52": 2.0}, "other_bonds_since_the_reactants": "Li58–Cl154 and Li75–O152 formed"}, {"state": "saddle 1", "is": "a saddle", "energy_eV": 0.6, "lengths_Å": {"Cl154–Li52": 4.13, "S151–F122": 2.1, "S151–Cl154": 2.28, "F122–Li52": 2.09}, "angles_deg": {"S151–Cl154–Li52": 56, "F122–Li52–Cl154": 54, "Cl154–S151–F122": 99, "Li52–F122–S151": 109}, "imaginary_wavenumber_per_cm": 107, "bonded_neighbours_Å": {"Li52": "F123 1.90, F110 1.93, F129 1.98, F124 1.98, F122 2.09", "F122": "Li52 2.09, Li74 2.13, Li58 2.14, Li75 2.17, Li50 2.37, S151 2.10", "S151": "O152 1.43, F122 2.10, Cl154 2.28, Cl153 2.28", "Cl154": "S151 2.28, Li58 2.79"}, "bader_charges_e": {"Li52": 0.91, "F122": -0.75, "S151": 1.87, "Cl154": -0.42}, "gap_eV": {"r²SCAN+rVV10": 2.1, "HSE06-D3(BJ)": 2.92}, "dipole_e_Å": -0.5, "other_bonds_since_the_reactants": "Li58–Cl154, Li74–Cl153 and Li75–O152 formed"}, {"state": "intermediate 2", "is": "a minimum", "energy_eV": 0.46, "lengths_Å": {"Cl154–Li52": 4.12, "S151–F122": 1.79, "S151–Cl154": 2.34, "F122–Li52": 2.21}, "other_bonds_since_the_reactants": "Li58–Cl154, Li74–Cl153 and Li75–O152 formed, and Li50–F122 and Li75–F122 parted"}, {"state": "saddle 2", "is": "a saddle", "energy_eV": 0.72, "lengths_Å": {"Cl154–Li52": 3.41, "S151–F122": 1.67, "S151–Cl154": 2.5, "F122–Li52": 2.91}, "angles_deg": {"S151–Cl154–Li52": 91, "F122–Li52–Cl154": 52, "Cl154–S151–F122": 82, "Li52–F122–S151": 135}, "imaginary_wavenumber_per_cm": 37, "bonded_neighbours_Å": {"Li52": "F123 1.83, F129 1.95, F124 1.98, F110 2.01", "F122": "S151 1.67, Li74 1.97", "S151": "O152 1.44, F122 1.67, Cl153 2.24, Cl154 2.50", "Cl154": "Li58 2.39, S151 2.50"}, "bader_charges_e": {"Li52": 0.92, "F122": -0.7, "S151": 2.13, "Cl154": -0.63}, "gap_eV": {"r²SCAN+rVV10": 4.23, "HSE06-D3(BJ)": 5.06}, "dipole_e_Å": -0.76, "other_bonds_since_the_reactants": "Li58–Cl154 and Li75–O152 formed, and Li50–F122, Li58–F122 and Li75–F122 parted"}, {"state": "the path's end", "is": "a minimum", "energy_eV": -0.23, "lengths_Å": {"Cl154–Li52": 2.39, "S151–F122": 1.63, "S151–Cl154": 3.73, "F122–Li52": 6.07}, "bonded_neighbours_Å": {"Li52": "F123 1.88, F110 2.00, F129 2.03, F124 2.03, Cl154 2.39", "F122": "S151 1.63, Li71 2.28", "S151": "O152 1.44, F122 1.63, Cl153 2.08", "Cl154": "Li74 2.38, Li58 2.38, Li75 2.39, Li52 2.39"}, "bader_charges_e": {"Li52": 0.91, "F122": -0.68, "S151": 2.21, "Cl154": -0.88}, "gap_eV": {"r²SCAN+rVV10": 4.48, "HSE06-D3(BJ)": 5.54}, "dipole_e_Å": -0.28, "other_bonds_since_the_reactants": "Li58–Cl154, Li70–O152, Li71–F122, Li74–Cl154 and Li75–Cl154 formed, and Li50–F122, Li58–F122, Li74–F122 and Li75–F122 parted"}, {"state": "the surface after the step", "is": "a minimum", "lengths_Å": {"Cl154–Li52": 2.37}, "bonded_neighbours_Å": {"Li52": "F123 1.88, F110 2.00, F129 2.04, F124 2.04, Cl154 2.37", "Cl154": "Li58 2.37, Li74 2.37, Li75 2.37, Li52 2.37"}, "bader_charges_e": {"Li52": 0.91, "Cl154": -0.88}, "gap_eV": {"r²SCAN+rVV10": 6.58, "HSE06-D3(BJ)": 7.13}, "band_edges_from_the_vacuum_eV": {"r²SCAN+rVV10": {"highest_filled": -7.43, "lowest_empty": -0.85}, "HSE06-D3(BJ)": {"highest_filled": -8.09, "lowest_empty": -0.96}}, "dipole_e_Å": -0.3, "other_bonds_since_the_reactants": "Li58–Cl154, Li74–Cl154 and Li75–Cl154 formed"}, {"state": "the leaving gas", "is": "a molecule of SOClF", "lengths_Å": {"S151–F122": 1.61}, "stiff_vibrations_per_cm": [1303], "bonded_neighbours_Å": {"F122": "S151 1.61", "S151": "O152 1.43, F122 1.61, Cl153 2.09"}, "bader_charges_e": {"F122": -0.67, "S151": 2.22}, "homo_lumo_gap_eV": {"r²SCAN+rVV10": 5.14, "HSE06-D3(BJ)": 6.18}}]}, "structures": {"about": "Positions in Å of the reacting groups and the atoms that hold them, with the vacuum along +z. The minima and saddles are r²SCAN+rVV10's. The slab is periodic in its plane, so two bonded atoms may be printed a cell apart.", "the path's start": "Li50 6.81 7.50 11.98; Li52 5.77 5.78 13.95; Li58 5.09 8.53 13.94; Li70 10.56 9.89 13.94; Li71 11.26 7.15 13.93; Li74 8.55 6.44 13.86; Li75 7.83 9.25 14.00; F110 5.79 5.79 11.98; F122 6.82 7.48 13.99; F123 4.77 4.09 13.99; F124 7.50 4.77 14.00; F129 4.08 6.82 13.98; S151 7.84 7.47 16.44; O152 7.72 8.91 16.31; Cl153 8.77 7.13 18.28; Cl154 5.94 6.72 16.94", "saddle 1": "Li50 6.82 7.50 11.90; Li52 5.74 5.70 13.92; Li58 4.99 8.58 14.01; Li70 10.58 9.88 13.94; Li71 11.25 7.16 13.95; Li74 8.63 6.40 14.00; Li75 7.91 9.32 13.96; F110 5.81 5.81 12.00; F122 6.81 7.47 14.26; F123 4.76 4.07 13.98; F124 7.48 4.77 13.98; F129 4.10 6.80 13.97; S151 7.00 7.76 16.34; O152 7.70 9.01 16.27; Cl153 8.77 6.40 16.80; Cl154 4.91 8.54 16.80", "saddle 2": "Li50 6.81 7.51 11.81; Li52 5.67 5.63 14.02; Li58 4.91 8.63 14.27; Li70 10.59 9.88 13.96; Li71 11.26 7.17 14.01; Li74 8.73 6.36 13.98; Li75 7.96 9.43 14.08; F110 5.82 5.83 12.03; F122 7.78 6.77 15.66; F123 4.74 4.05 13.99; F124 7.47 4.80 13.96; F129 4.11 6.80 13.94; S151 7.86 7.98 16.82; O152 8.04 9.21 16.09; Cl153 10.00 7.41 17.15; Cl154 5.38 7.94 16.51", "the path's end": "Li50 6.81 7.49 11.89; Li52 5.71 5.67 14.02; Li58 4.99 8.59 14.02; Li70 10.62 9.92 14.02; Li71 11.29 7.15 13.94; Li74 8.62 6.38 13.99; Li75 7.88 9.34 13.99; F110 5.81 5.82 12.03; F122 11.14 7.31 16.21; F123 4.75 4.06 13.99; F124 7.51 4.71 13.96; F129 4.03 6.80 13.96; S151 10.07 8.44 16.68; O152 10.62 9.69 16.25; Cl153 10.53 8.28 18.70; Cl154 6.83 7.50 15.08"}, "notes_on_the_results": {"doubts": ["The potential also found a route to the products apart with no saddle, whose top it puts at +0.2 eV, so the gas may be able to leave without crossing this one."]}, "run_times": ["search for a molecule's low forms with the learned potential OrbMol-v2, 2 runs (4 atoms): 10 to 12 s each on 8 vCPUs (AMD EPYC).", "search for the step's paths with the learned potential PET-MAD and D3(BJ) (154 atoms): 3,813 s on 16 vCPUs (AMD EPYC).", "r²SCAN+rVV10 relaxation, with the learned potential PET-MAD choosing the steps, 6 runs (150 to 154 atoms): 24 to 188 s each on 16 vCPUs (AMD EPYC, Intel Xeon).", "r²SCAN+rVV10 single point, with a search for lower electronic states, 12 runs (150 to 154 atoms): 33 to 113 s each on 16 vCPUs (AMD EPYC, Intel Xeon).", "r²SCAN+rVV10 relaxation of a molecule in the DFT code, with the learned potential PET-MAD choosing the steps, 3 runs (4 atoms): 16 to 19 s each on 8 vCPUs (AMD EPYC).", "r²SCAN+rVV10 single point of a molecule in the DFT code, with a search for lower electronic states, 5 runs (4 atoms): 19 to 64 s each on 8 vCPUs (AMD EPYC).", "r²SCAN+rVV10 search for saddles and their ends in the DFT code, with the learned potential PET-MAD choosing the steps (154 atoms): 4,146 s on 16 vCPUs (Intel Xeon).", "rev-vdW-DF2 single point of a molecule in the DFT code, with a search for lower electronic states, 4 runs (4 atoms): 14 to 41 s each on 8 vCPUs (AMD EPYC).", "RPBE single point of a molecule in the DFT code, with a search for lower electronic states, 4 runs (4 atoms): 9 to 23 s each on 8 vCPUs (AMD EPYC).", "HSE06-D3(BJ) single point of a molecule in the DFT code, with a search for lower electronic states, 4 runs (4 atoms): 22 to 52 s each on 8 vCPUs (AMD EPYC).", "ωB97M-V single point of a molecule in the DFT code, with a search for lower electronic states, 4 runs (4 atoms): 43 to 164 s each on 8 vCPUs (AMD EPYC).", "rev-vdW-DF2 single point, with a search for lower electronic states, 3 runs (150 atoms): 28 to 60 s each on 16 vCPUs (AMD EPYC).", "RPBE single point, with a search for lower electronic states, 3 runs (150 atoms): 17 to 54 s each on 16 vCPUs (AMD EPYC, Intel Xeon).", "HSE06-D3(BJ) single point, with a search for lower electronic states (150 atoms): 15 s on one H100.", "ωB97M-V single point, with a search for lower electronic states (150 atoms): 19 s on one H100.", "rev-vdW-DF2 single points on 5 structures in the DFT code, with a search for lower electronic states (154 atoms): 221 s on 16 vCPUs (AMD EPYC).", "RPBE single points on 5 structures in the DFT code, with a search for lower electronic states (154 atoms): 347 s on 16 vCPUs (Intel Xeon Platinum 8124M).", "HSE06-D3(BJ) single points on 5 structures in the DFT code, with a search for lower electronic states (154 atoms): 77 s on one H100.", "ωB97M-V single points on 5 structures in the DFT code, with a search for lower electronic states (154 atoms): 128 s on one H100.", "r²SCAN+rVV10 force constants by finite differences in the DFT code, 6 runs (150 to 154 atoms): 745 to 1,377 s each on 16 vCPUs (AMD EPYC 9755, Intel Xeon).", "r²SCAN+rVV10 force constants by finite differences in the DFT code, 2 runs (4 atoms): 74 to 127 s each on 8 vCPUs (AMD EPYC).", "search for bound states with the learned potential PET-MAD and D3(BJ) (154 atoms): 462 s on 16 vCPUs (AMD EPYC).", "HSE06-D3(BJ) single point, with a search for lower electronic states (150 atoms): 21 s on one H200.", "ωB97M-V single point, with a search for lower electronic states (150 atoms): 25 s on one H200.", "search for low forms with the learned potential PET-MAD and D3(BJ) (150 atoms): 1,852 s on 16 vCPUs (AMD EPYC).", "HSE06-D3(BJ) single point, with a search for lower electronic states (150 atoms): 218 s on 16 vCPUs (AMD EPYC).", "ωB97M-V single point, with a search for lower electronic states (150 atoms): 741 s on 16 vCPUs (AMD EPYC).", "r²SCAN+rVV10 relaxation of a molecule in the DFT code, with the learned potential OrbMol-v2 choosing the steps, 2 runs (4 atoms): 31 to 32 s each on 16 vCPUs (AMD EPYC)."]}